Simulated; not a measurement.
{"formula": "Rb2Ac2PaS6", "space_group": "C2/m", "property": "relaxed structure and formation energy", "method": {"name": "r²SCAN+rVV10", "program": "dft", "known_error": "On compounds of Pa to Cm in our tests, with or without rVV10, it missed over 50 measured formation enthalpies by 0.07 to 0.08 eV per atom and 147 volumes by 2.2% on average."}, "notes": ["A learned potential took the relaxation's first steps, and DFT finished it. No distortion of lower symmetry was looked for, except any that an order of spins or orbitals brings, so the crystal may be unstable against one.", "The values with spin–orbit coupling rest on a further run, with no atom moved and the spins started along c. All the others leave it out. With Pa to Cm we haven't tested the coupling's effect on the formation energy against measurement, and it can differ much between functionals and between programs.", "The hull is built from a list of measured and predicted phases of these elements, in the same method. Most of those were relaxed by a learned potential and then loosely by DFT, which in a few left the potential's cell as it was.", "In our tests the cohesive energies of Th to Cm missed by up to 1 eV per atom.", "A label such as S1 counts that element's sites, in the structure's order.", "The formation energy is relative to bcc Rb, fcc Ac, tetragonal Pa and orthorhombic S₈.", "Our list of phases has no other structure of this formula, so none was compared.", "Few compounds of Pa have been made, so a missing competing phase is likelier than usual.", "A partly filled 5f shell has several states in r²SCAN, and a calculation can end in one that is up to 0.1 eV per atom above the lowest, with another gap and another ranking of the magnetic orders.", "The moments on protactinium are the spins alone, without the orbital moment, which opposes the spin and is usually as large or larger. The real moments on protactinium, and their order, may be quite different, or they may vanish.", "Actinium and protactinium have no stable isotopes, so this crystal is radioactive.", "With spin–orbit coupling a gap in r²SCAN+rVV10 is usually too narrow, so it needn't be nearer the real one than the gap without.", "r²SCAN+rVV10 can choose the wrong magnetic order, or give one to a crystal that really has none."], "caution": "Some of these results are doubtful; see the notes after them.", "values": {"formation_energy_eV_per_atom": -2.08, "energy_above_hull_meV_per_atom": 66, "cohesive_energy_eV_per_atom": 5.23, "band_gap_eV": 0.89, "gap_is_direct": false, "least_direct_gap_eV": 0.93, "density_g_per_cm3": 4.68, "volume_Å3_per_atom": 33.79, "magnetic_order": "ferromagnetic", "kind_of_order_is_decided_in_this_method": false, "net_moment_μB_per_formula_unit": 1.0, "formation_energy_with_spin_orbit_eV_per_atom": -2.078, "band_gap_with_spin_orbit_eV": 0.73, "dimensions_of_bonding": 3, "is_polar": false, "nearest_neighbours_Å": {"Pa–S": 2.74, "Ac–S": 2.97, "Rb–S": 3.36}, "neighbours": {"Rb": "6 S (2 at 3.36, 2 at 3.37 and 2 at 3.50 Å) [RbS₆ octahedron, angles 73 to 103°]", "Ac": "6 S (2 at 2.97, 2 at 2.99 and 2 at 3.00 Å) [AcS₆ octahedron, angles 79 to 99°]", "Pa": "6 S (2 at 2.74 and 4 at 2.77 Å) [PaS₆ octahedron, angles 86 to 94°]", "S1": "1 Pa at 2.74 Å, 2 Ac at 2.99 Å and 2 Rb at 3.36 Å", "S2": "1 Pa at 2.77 Å, 2 Ac at 2.97 and 3.00 Å and 2 Rb at 3.37 and 3.50 Å"}, "lowest_mixture_of_other_formulas": [{"formula": "Ac2PaS5", "space_group": "Pnma", "share_of_atoms": 0.364, "formation_energy_eV_per_atom": -2.393, "structure_is_from": "Alexandria"}, {"formula": "RbAcS2", "space_group": "R-3m", "share_of_atoms": 0.364, "formation_energy_eV_per_atom": -2.184, "structure_is_by_analogy": true}, {"formula": "Rb2PaS3", "space_group": "C2/m", "share_of_atoms": 0.273, "formation_energy_eV_per_atom": -1.767, "structure_is_from": "Alexandria"}], "energy_above_that_mixture_meV_per_atom": 66}, "structure": {"cell": {"a": 7.532, "b": 12.854, "c": 8.076, "beta": 108.04}, "sites": [["Rb", "4g", 0, 0.17, 0], ["Ac", "4h", 0, 0.3351, 0.5], ["Pa", "2c", 0, 0, 0.5], ["S", "4i", 0.239, 0, 0.3034], ["S", "8j", 0.2196, 0.1573, 0.6953]], "relaxed_in": "r²SCAN+rVV10", "before_relaxation": {"source": "a calculated one from the Alexandria database", "space_group": "C2/m", "cell": {"a": 7.557, "b": 12.902, "c": 8.225, "beta": 107.53}, "sites": [["Rb", "4g", 0, 0.168, 0], ["Ac", "4h", 0, 0.3349, 0.5], ["Pa", "2c", 0, 0, 0.5], ["S", "4i", 0.2404, 0, 0.3084], ["S", "8j", 0.2165, 0.1569, 0.6905]]}}, "notes_on_the_results": {"notes": ["Through its 6 S, Ac shares edges with 3 Ac and 3 Pa. Through its 6 S, Pa shares edges with 6 Ac. That count leaves out Rb.", "The magnetic order is undecided, since the lowest states are too close to rank with confidence. The spins lie 7.4 Å or more apart and hardly couple, so they would be paramagnetic at all but the lowest temperatures.", "The band gap is indirect, from Γ to the zone-boundary point k = (0.5, 0.5, −0.5). Both edges of the gap belong to the majority spin. The least direct gap within one spin lies at a point near k = (0, 0.71, 0). r²SCAN puts the filled 5f levels of protactinium too high and the empty ones too low, so the real gap may be much wider than r²SCAN's. Here k is in the reciprocal axes of the conventional cell."]}, "run_times": {"relaxation_and_ground_state": ["The learned potential PET-MAD, first guess at the structure, which DFT may not use (11 atoms): 13 s on 4 vCPUs (AMD EPYC).", "r²SCAN+rVV10 single point, 7 runs (11 atoms): from 18 s (32 k-points, light settings) to 79 s (24 k-points, spin-polarised) on 4 vCPUs, summing to 4.4 min.", "r²SCAN+rVV10 single point, 9 runs (spin-polarised): from 12 s (22 atoms, 21 k-points, light settings) to 57 s (11 atoms, 5×5×5 k-mesh) on 16 vCPUs, summing to 4.5 min.", "r²SCAN+rVV10 relaxation (11 atoms, 60 k-points, spin-polarised, 6 steps): 88 s on 16 vCPUs (AMD EPYC).", "r²SCAN+rVV10 single point with band energies, 4 runs (11 atoms, spin-polarised): from 32 s (32 k-points, bands at 15 k-points) to 67 s (108 k-points, bands at 42 k-points) on 16 vCPUs (Intel Xeon), summing to 3.2 min.", "r²SCAN+rVV10+SOC single point with band energies, 2 runs (11 atoms, 32 k-points): 3.1 min (bands at 15 k-points) and 4.9 min (with a search for the band edges over many further k-points) on 16 vCPUs.", "Together these used 4.9 vCPU-hours."]}}